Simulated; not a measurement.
{"formula": "Zr2Ga", "space_group": "P-62m", "property": "Bader charges", "method": {"name": "r²SCAN, with Bader's analysis of the density", "program": "our DFT code", "known_error": "In our tests on over 100 crystals, our DFT code's and VASP's mean charges of an element differed by 0.01 e in the median, and by about 0.3 e at most, in perchlorates, where our DFT code's match a calculation with all the electrons."}, "notes": ["Sites are numbered by element in the order of the structure's list, and are given only where an element's atoms differ by 0.05 e or more.", "A Bader charge is not an oxidation state: in a salt it's usually smaller, and in an alloy it also counts how the atoms share the space.", "Our own script averages the atoms' charges, and gives any maximum of the density on a bond between two like atoms of a non-metal or metalloid to those atoms.", "Electrons between the atoms, as in an electride, count as an atom's unless the density has a maximum there."], "caution": "The crystal's structure or ground state is in some doubt; see the notes after the results.", "values": {"mean_charges_e": {"Zr": 0.92, "Ga": -1.84}, "charges_of_unlike_sites_e": {"Zr1": 0.97, "Zr2": 0.87, "Ga1": -2.0, "Ga2": -1.77}, "mean_basin_volumes_Å3": {"Zr": 18.6, "Ga": 24.9}}, "structure": {"cell": {"a": 7.553, "c": 3.769}, "sites": [["Zr", "3f", 0.4021, 0, 0], ["Zr", "3g", 0.7357, 0, 0.5], ["Ga", "1a", 0, 0, 0], ["Ga", "2d", "1/3", "2/3", 0.5]], "relaxed_in": "r²SCAN", "starting_structure": "a calculated one from the Alexandria database"}, "ground_state": {"method": "r²SCAN", "program": "our DFT code", "energy_above_hull_meV_per_atom": 27, "magnetic_order": "antiferromagnetic"}, "notes_on_the_results": {"notes": ["The remaining notes are on the crystal's structure and ground state.", "The crystal lies 27 meV per atom above another structure of this formula, a measured one (COD 1524521) in space group I4/mcm.", "DFT often gives a metal weak moments that the real one lacks, so this one's may not be real."]}, "run_times": {"this_property": ["Our DFT code, r²SCAN single point with Bader charges (18 atoms, 7×7×7 k-mesh, spin-polarised): 1.8 min on 16 vCPUs (AMD EPYC)."]}}